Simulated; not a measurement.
{"material": "amorphous Ge₅₀S₂₇Te₂₃", "nominal_atomic_percent": {"Ge": 50.0, "S": 27.0, "Te": 23.0}, "how_its_cells_were_made": "A learned potential (a NEP) cooled 6 melts of about 100 atoms (starting temperature 1200 K) at 0.7 K/ps, under 0.3 GPa, and another, PET-MAD, annealed them. VASP, in r²SCAN+rVV10 without spin, then relaxed each glass's atoms and volume at 0 K. The melts were cooled under a load, which was chosen to bring six trial glasses near their measured densities. So fast a quench leaves more disorder than a real glass has, and the composition may really crystallise or unmix.", "cell": "Number 6 of 6. One cell's values scatter about the glass's.", "atoms_in_the_cell": {"Ge": 50, "S": 27, "Te": 23}, "structure": {"method": "A learned potential's quench, last relaxed in r²SCAN+rVV10 by our DFT code.", "cubic_cell_side_angstrom": 13.92, "positions_angstrom": {"Ge": [[4.02, 3.75, 11.64], [11.43, 13.57, 0.02], [2.73, 0.63, 10.82], [0.97, 6.39, 9.38], [11.23, 1.98, 13.23], [4.67, 13.09, 10.34], [12.47, 8.43, 1.42], [5.49, 11.84, 4.32], [9.64, 9.36, 4.81], [8.22, 3.89, 6.65], [7.74, 4.47, 2.92], [6.38, 1.61, 13.59], [3.4, 7.2, 11.95], [13.46, 11.94, 2.9], [10.95, 11.5, 3.47], [0.06, 11.07, 6.06], [11.66, 4.84, 1.63], [9.96, 5.87, 13.83], [4.96, 11.95, 0.77], [7.74, 10.63, 7.24], [12.89, 7.5, 8.27], [4.77, 2.87, 7.56], [4.47, 6.01, 4.43], [2.59, 6.57, 7.48], [10.23, 5.85, 10.39], [11.04, 1.21, 4.38], [1.1, 10.66, 10.21], [2.51, 0.68, 2.52], [12.19, 8.37, 11.93], [4.34, 8.41, 7.52], [8.6, 7.88, 10.97], [0.1, 0.12, 7.64], [5.86, 12.37, 12.44], [1.65, 12.76, 3.98], [3.03, 3.65, 0.01], [3.65, 10.94, 7.5], [9.42, 3.48, 11.03], [4.77, 8.72, 13.66], [6.71, 13.83, 9.04], [7.23, 7.88, 5.65], [12.98, 5.34, 4.75], [1.38, 1.36, 0.37], [0.27, 4.57, 11.1], [7.5, 0.43, 6.74], [6.42, 6.8, 0.01], [2.47, 9.29, 2.43], [7.72, 2.14, 9.72], [9.37, 10.84, 13.64], [12.99, 8.68, 6.07], [0.18, 3.0, 4.79]], "S": [[2.01, 8.17, 10.4], [13.23, 1.26, 3.6], [7.62, 13.72, 12.7], [2.99, 10.91, 4.06], [9.85, 9.69, 7.04], [1.38, 10.17, 7.84], [6.83, 5.61, 4.86], [4.89, 8.31, 5.22], [13.66, 9.1, 13.34], [11.34, 2.27, 11.0], [7.48, 6.1, 12.06], [10.1, 8.54, 12.85], [13.57, 5.64, 2.52], [0.12, 9.69, 2.76], [12.25, 6.07, 11.64], [10.77, 12.21, 12.33], [3.73, 11.1, 9.87], [10.8, 10.19, 1.58], [4.32, 5.67, 10.51], [12.71, 3.18, 0.45], [3.78, 4.84, 6.53], [6.73, 3.9, 8.6], [3.11, 0.41, 13.01], [5.84, 2.38, 11.44], [2.63, 2.76, 10.1], [12.48, 12.49, 7.15], [11.46, 7.89, 4.59]], "Te": [[2.67, 2.84, 3.93], [9.65, 1.61, 7.67], [1.53, 5.79, 13.26], [5.12, 0.05, 2.45], [13.89, 12.75, 0.36], [8.86, 3.17, 13.66], [6.52, 10.44, 2.2], [6.72, 7.53, 8.28], [6.33, 2.28, 5.29], [8.5, 12.02, 9.42], [13.43, 2.58, 7.38], [9.9, 13.68, 2.19], [6.44, 9.85, 11.86], [0.35, 13.6, 10.26], [5.18, 4.76, 1.17], [10.4, 3.9, 3.88], [11.06, 5.64, 7.93], [8.26, 12.58, 5.11], [12.11, 9.62, 9.7], [2.38, 13.71, 6.42], [2.63, 10.95, 0.23], [1.25, 7.21, 5.23], [8.46, 6.89, 1.88]]}}, "density": {"method": "The volume that VASP's r²SCAN+rVV10 gave after the learned potential's quench.", "known_error": "It was about 4% under the measured density in 32 chalcogenide glasses and films.", "g_per_cm3": 4.58}, "thermal_conductivity": {"method": "Calculated by the harmonic theory of Allen and Feldman, in r²SCAN+rVV10 without spin, by our plane-wave PAW DFT code. That relaxed the cell's atoms again at its volume, to 0.003 eV/Å, and found its force constants by perturbation theory, at 300 eV and Γ. They were interpolated to 4×4×4 wavevectors, with the long-ranged forces of the Born charges. A mode's diffusivity sums its couplings to the others by the heat flux, and we gave that sum's delta function a Gaussian's standard deviation of 0.44 meV, which is four spacings of the lower half of the modes. The modes have Bose–Einstein statistics, and the structure is frozen at every temperature. Anharmonicity, the long free paths of sound waves, any electrons' heat and a film's interfaces are left out.", "known_error": "It usually reads low, and it failed its check on changes. For about 35 chalcogenide glasses and films at room temperature, it gave a median of about 0.75 of the measured value, and 0.6 to 1.15 for eight in ten. Most bulk selenides read about 0.7, as did Ge₂Sb₂Te₅, the best-measured film, while one laboratory's films and two Te-rich glasses mostly read high. It followed the changes among bulk Ge–Ga–Se glasses, but among like tellurides it did worse than assuming none. Other temperatures are unchecked, and many such glasses soften or crystallise below 600 K.", "at_300_k_w_per_m_k": 0.192, "along_x_y_and_z_at_300_k_w_per_m_k": [0.194, 0.207, 0.176], "by_temperature_w_per_m_k": {"100 K": 0.169, "150 K": 0.182, "200 K": 0.188, "250 K": 0.191, "300 K": 0.192, "400 K": 0.194, "500 K": 0.195, "600 K": 0.195}}, "dielectric_response": {"method": "Perturbation theory in r²SCAN+rVV10 by our DFT code, on one shifted k-point, with the ions' part from the harmonic modes at Γ. One soft mode can dominate that part in a cell.", "known_error": "These weren't checked against measurements, and defect levels in a quenched cell's gap can inflate them. In 99 chalcogenide cells the electronic constant was a median 6% above that of a method in VASP, and the static one 9%. In this cell, the program warned that the k-points may be too few for this response.", "electronic_dielectric_constant": 14.0, "static_dielectric_constant": 26.4, "mean_born_charges_e": {"Ge": 2.14, "S": -2.38, "Te": -1.85}}, "run_times": ["r²SCAN+rVV10 relaxation, perturbation theory with a field and Allen–Feldman sums in our DFT code (100 atoms): 860 s on 16 vCPUs (AMD EPYC)."]}